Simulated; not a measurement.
{"formula": "Rh5SnP", "space_group": "P4/mmm", "property": "band gap", "method": {"name": "HSE06, without phonons or spin–orbit coupling", "program": "dft", "known_error": "In our tests HSE06 closed several narrow gaps, of up to 0.3 eV, and an optical one of 0.75 eV. A zero can also be false where the real crystal has a lower symmetry."}, "values": {"band_gap_eV": 0.0, "band_gap_with_spin_orbit_eV": null}, "structure": {"cell": {"a": 3.935, "c": 6.621}, "sites": [["Rh", "1a", 0, 0, 0], ["Rh", "4i", 0, 0.5, 0.2978], ["Sn", "1c", 0.5, 0.5, 0], ["P", "1b", 0, 0, 0.5]], "relaxed_in": "r²SCAN", "starting_structure": "a calculated one from the Alexandria database"}, "ground_state": {"method": "r²SCAN", "program": "dft", "energy_above_hull_meV_per_atom": 67, "band_gap_eV": 0.0, "band_gap_with_spin_orbit_eV": 0.0, "magnetic_order": "none"}, "notes_on_the_results": {"notes": ["HSE06 with spin–orbit coupling wasn't run, since so plain a metal would have no gap with it either."]}, "run_times": {"this_property": ["HSE06 single point with band energies (7 atoms, 144 k-points, bands at 9 k-points): 17 s on 16 vCPUs (AMD EPYC)."]}}